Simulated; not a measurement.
{"formula": "Zr2CuGe4", "space_group": "Cmcm", "property": "Bader charges", "method": {"name": "r²SCAN, with Bader's analysis of the density", "program": "our DFT code", "known_error": "In our tests on over 100 crystals, our DFT code's and VASP's mean charges of an element differed by 0.01 e in the median, and by about 0.3 e at most, in perchlorates, where our DFT code's match a calculation with all the electrons."}, "notes": ["Sites are numbered by element in the order of the structure's list, and are given only where an element's atoms differ by 0.05 e or more.", "A Bader charge is not an oxidation state: in a salt it's usually smaller, and in an alloy it also counts how the atoms share the space.", "Our own script averages the atoms' charges, and gives any maximum of the density on a bond between two like atoms of a non-metal or metalloid to those atoms.", "Electrons between the atoms, as in an electride, count as an atom's unless the density has a maximum there."], "values": {"mean_charges_e": {"Zr": 1.5, "Cu": -0.17, "Ge": -0.71}, "charges_of_unlike_sites_e": {"Zr1": 1.47, "Zr2": 1.53, "Ge1": -0.79, "Ge2": -0.9, "Ge3": -0.57, "Ge4": -0.57}, "mean_basin_volumes_Å3": {"Zr": 14.4, "Cu": 12.8, "Ge": 19.8}}, "structure": {"cell": {"a": 3.798, "b": 33.625, "c": 3.776}, "sites": [["Zr", "4c", 0, 0.0479, 0.25], ["Zr", "4c", 0, 0.322, 0.25], ["Cu", "4c", 0, 0.7499, 0.25], ["Ge", "4c", 0, 0.2035, 0.25], ["Ge", "4c", 0, 0.4737, 0.25], ["Ge", "4c", 0, 0.6133, 0.25], ["Ge", "4c", 0, 0.8864, 0.25]], "relaxed_in": "r²SCAN", "starting_structure": "a calculated one from the Materials Project"}, "ground_state": {"method": "r²SCAN", "program": "our DFT code", "energy_above_hull_meV_per_atom": 0, "magnetic_order": "none"}, "run_times": {"this_property": ["Our DFT code, r²SCAN single point with Bader charges (14 atoms, 400 k-points): 23 s on 16 vCPUs (AMD EPYC)."]}}